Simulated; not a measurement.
{"formula": "Sc4ZnAl3", "space_group": "R-3m", "property": "plasma frequency and Fermi velocity", "method": {"name": "r²SCAN", "program": "The DFT code and BoltzTraP2 26.3.1", "known_error": "In our tests on 28 metals, its plasma frequencies missed the measured ones by 13% in the median and were mostly too high, most of all in the magnets Fe and FeSn, at 1.7 and 2.6 times the measured."}, "notes": ["BoltzTraP2 interpolated the bands from 396 irreducible k-points. The sums over the Fermi surface are at 300 K, without spin–orbit coupling. The plasma frequency is Drude's, unscreened. All electrons are taken to have one mean free path λ, which isn't calculated. Correlations that make electrons heavier are left out."], "values": {"plasma_frequency_eV": 3.48, "rms_fermi_velocity_1e5_m_per_s": 4.52, "resistivity_times_mean_free_path_1e-16_ohm_m2": 19.8, "lowest_plasma_frequency_eV": 3.42, "highest_plasma_frequency_eV": 3.51, "resistivity_times_mean_free_path_along_best_axis_1e-16_ohm_m2": 19.4, "resistivity_times_mean_free_path_along_worst_axis_1e-16_ohm_m2": 20.7}, "structure": {"cell": {"a": 4.757, "c": 23.313}, "sites": [["Sc", "6c", 0, 0, 0.1232], ["Sc", "6c", 0, 0, 0.3732], ["Zn", "3a", 0, 0, 0], ["Al", "3b", 0, 0, 0.5], ["Al", "6c", 0, 0, 0.2494]], "relaxed_in": "r²SCAN", "starting_structure": "a calculated one from the Alexandria database"}, "ground_state": {"method": "r²SCAN", "program": "dft", "energy_above_hull_meV_per_atom": 1, "magnetic_order": "none"}, "notes_on_the_results": {"notes": ["The plasma frequency is 3.51 eV in the ab plane and 3.42 along c, with a root mean square of 3.48. On their own k-mesh, these sums have 0.43 states per eV and atom at the Fermi level.", "The resistivity times λ is 19.4 × 10⁻¹⁶ Ω m² in the ab plane and 20.7 along c, with a harmonic mean of 19.8."]}, "run_times": {"this_property": ["r²SCAN single point with band energies, 2 runs (8 atoms, 256 k-points): 12 s (bands at 58 k-points) and 19 s (bands at 144 k-points) on 4 vCPUs (AMD EPYC).", "r²SCAN single point with band energies, 3 runs (8 atoms, 256 k-points): from 9 s to 16 s (both of those: bands at 320 k-points) on 16 vCPUs (AMD EPYC), summing to 34 s.", "BoltzTraP2, band interpolation and Boltzmann transport, 3 runs (8 atoms, 6 bands): from 3 s (58 irreducible k-points) to 4 s (396 irreducible k-points) on 4 vCPUs (Intel Xeon), summing to 11 s.", "Together these used 12 vCPU-minutes."]}}